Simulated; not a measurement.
{"formula": "Ti2Sn", "space_group": "P6_3/mmc", "property": "vacancy", "of": {"defect": "Ti vacancy", "charge": 0}, "method": {"name": "r²SCAN supercell, relaxed in a fixed cell", "program": "dft", "known_error": "In 25 pure metals the vacancy's energy was 0.3 eV from the measured one on average and up to 1.1 eV off; no alloy or metallic compound was checked, and of magnetic compounds only two oxides, whose O vacancies were 0.3 and 0.9 eV too high."}, "notes": ["Those differ slightly, which adds to the error of any difference between the runs, and can by itself fail a check.", "An element's sites are numbered in the order in which the structure lists them.", "The values leave out spin–orbit coupling.", "The remaining notes are on the crystal's structure and ground state.", "A real form can lie above another if it is made at high pressure or temperature. DFT can also misrank two forms, as r²SCAN puts rutile above anatase, and hcp Co above bcc."], "values": {"formation_energy_with_its_atom_put_in_its_element_eV": null, "element_as": null, "change_of_net_moment_muB": null}, "structure": {"cell": {"a": 4.734, "c": 5.626}, "sites": [["Ti", "2a", 0, 0, 0], ["Ti", "2c", "1/3", "2/3", 0.25], ["Sn", "2d", "1/3", "2/3", 0.75]], "relaxed_in": "r²SCAN", "starting_structure": "a measured one from the Crystallography Open Database"}, "ground_state": {"method": "r²SCAN", "program": "dft", "energy_above_hull_meV_per_atom": 13, "magnetic_order": "none"}, "notes_on_the_results": {"notes": ["Its energy isn't settled. It changes the moments of atoms over 5.0 Å away by up to 0.8 μB, so either its own holes or electrons have settled far from it, or the whole supercell has turned magnetic. In a supercell of 48 atoms that repeats every 9.5 Å, the calculation gave 0.09 eV for the vacancy on Ti2, against ω-Ti (space group P6/mmm, lower in r²SCAN than its usual form). The cell's net moment changed by 2.88 μB. A lone vacancy's energy in this crystal may be very different, so nothing here counts as a value. A learned potential (PET-OMat) gave DFT its first guess.", "The remaining notes are on the crystal's structure and ground state.", "The crystal lies 13 meV per atom above another structure of this formula, one from the Materials Project in space group P6_3/mmc, which starts out like this one and relaxes to a lower minimum."]}, "run_times": {"this_property": ["The learned potential PET-OMat, relaxations of a supercell with a vacancy (47 atoms, 2 defect positions): 24 s on 16 vCPUs (AMD EPYC).", "r²SCAN relaxation in a fixed cell, 3 runs (3×3×3 k-mesh): from 32 s (48 atoms, 4 steps) to 3.1 min (47 atoms, spin-polarised, 5 steps) on 16 vCPUs, summing to 4.2 min.", "r²SCAN single point, 4 runs (47 atoms, spin-polarised): from 44 s (3×3×3 k-mesh) to 3.1 min (180 k-points) on 16 vCPUs (AMD EPYC), summing to 6.0 min.", "r²SCAN single point, 2 runs (6 atoms): 5 s (6×6×6 k-mesh) and 10 s (1,440 k-points) on 4 vCPUs (AMD EPYC).", "r²SCAN single point, with its SCF unconverged (47 atoms, 3×3×3 k-mesh, spin-polarised): 19 min on 16 vCPUs (AMD EPYC).", "r²SCAN single point (47 atoms, 3×3×3 k-mesh, spin-polarised): 29 min on 32 vCPUs (AMD EPYC).", "Together these used 23 vCPU-hours.", "Its runs, timed or not, include those on the perfect crystal, but not any shared ones behind its element's energy."]}}